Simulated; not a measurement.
{"formula": "Sr2Nb2O7", "space_group": "Cmc2_1", "property": "Seebeck coefficient against doping and temperature", "of": {"carriers": "holes"}, "method": {"name": "Boltzmann equation at a constant relaxation time, on r²SCAN's bands with spin–orbit coupling", "program": "The DFT code and BoltzTraP2 26.3.1", "known_error": "In our only tests with gaps over 1 eV in r²SCAN, on three oxides and TiCoSb, whose gaps reach 2.2 eV, it fell short of all 14 measured coefficients, typically by a third. Our checks add no k-points between the lines that a note describes, so a value can occasionally be off by several times what they show, above all where many bands cross near an edge, as in a supercell."}, "notes": ["Each mass is that of one parabolic band with as many holes and the same conductivity or Seebeck coefficient.", "While one sign of carrier conducts, the coefficient depends on how the relaxation time changes with energy, and not on its length. The second set of values has scattering in proportion to the density of states, which in doped crystals missed measurements by more, nearly always falling short, and sometimes had the wrong sign.", "Doping only moves the Fermi level in the static crystal's bands, which is crude at 10²¹ per cm³. Phonon drag and polarons are left out, and whether the crystal can be so doped or so heated isn't calculated.", "The remaining notes are on the crystal's structure and ground state.", "In a wide-gap oxide of Ti, V, Nb, Ta, Mo or W, the gap in r²SCAN is typically 0 to 15% below the measured edge of absorption, by our tests."], "caution": "Some of these results are doubtful; see the notes after them.", "values": {"net_doping_per_cm3": [1e+18, 1e+19, 1e+20, 1e+21], "seebeck_coefficient_microvolt_per_K": {"300 K": [696, 498, 300, 108], "600 K": [769, 571, 373, 182], "900 K": [818, 619, 421, 228]}, "seebeck_coefficient_with_scattering_by_density_of_states_microvolt_per_K": {"300 K": [674, 476, 278, 78], "600 K": [737, 539, 341, 148], "900 K": [783, 585, 387, 194]}, "seebeck_coefficient_by_axis_microvolt_per_K": {"a": {"300 K": [697, 499, 300, 109], "600 K": [765, 566, 368, 176], "900 K": [809, 611, 413, 218]}, "b": {"300 K": [723, 526, 335, 198], "600 K": [880, 682, 484, 293], "900 K": [null, null, null, null]}, "c": {"300 K": [690, 492, 293, 97], "600 K": [790, 592, 395, 214], "900 K": [850, 652, 454, 262]}}, "conductivity_over_relaxation_time_1e18_per_ohm_m_s": {"300 K": [0.009, 0.089, 0.89, 7.7], "600 K": [0.0069, 0.069, 0.68, 6.2], "900 K": [0.0058, 0.058, 0.57, 5.4]}, "conductivity_over_relaxation_time_by_axis_1e18_per_ohm_m_s": {"a": {"300 K": [0.023, 0.23, 2.3, 20], "600 K": [0.018, 0.18, 1.8, 16], "900 K": [0.014, 0.14, 1.4, 13]}, "b": {"300 K": [0.00015, 0.0015, 0.015, 0.15], "600 K": [0.00021, 0.0021, 0.022, 0.24], "900 K": [null, null, null, null]}, "c": {"300 K": [0.0035, 0.035, 0.34, 2.8], "600 K": [0.0028, 0.028, 0.28, 2.6], "900 K": [0.0027, 0.027, 0.26, 2.6]}}, "fermi_level_below_the_valence_band_top_eV": {"300 K": [-0.16, -0.1, -0.03, 0.05], "600 K": [-0.36, -0.24, -0.12, 0.02], "900 K": [-0.58, -0.41, -0.23, -0.03]}, "conductivity_mass_in_electron_masses": {"300 K": [3.1, 3.1, 3.2, 3.7], "600 K": [4.1, 4.1, 4.1, 4.5], "900 K": [4.9, 4.9, 4.9, 5.2]}, "seebeck_mass_in_electron_masses": {"300 K": [4.8, 4.8, 4.7, 4.0], "600 K": [4.2, 4.2, 4.2, 4.1], "900 K": [4.1, 4.1, 4.1, 4.1]}, "highest_power_factor_over_relaxation_time_1e10_W_per_m_K2_s": {"300 K": 11, "600 K": 21, "900 K": 28}, "doping_at_that_power_factor_per_cm3": {"300 K": 4e+20, "600 K": 1e+21, "900 K": 1e+21}, "seebeck_coefficient_at_that_power_factor_microvolt_per_K": {"300 K": 178, "600 K": 182, "900 K": 228}, "gap_of_these_bands_eV": 3.21}, "structure": {"cell": {"a": 3.961, "b": 26.88, "c": 5.736}, "sites": [["Sr", "4a", 0, 0.0515, 0], ["Sr", "4a", 0, 0.2078, 0.4339], ["Nb", "4a", 0, 0.3383, 0.4677], ["Nb", "4a", 0, 0.4419, 0.9989], ["O", "4a", 0, 0.0486, 0.5265], ["O", "4a", 0, 0.1508, 0.0029], ["O", "4a", 0, 0.2855, 0.6798], ["O", "4a", 0, 0.3001, 0.2056], ["O", "4a", 0, 0.3895, 0.7947], ["O", "4a", 0, 0.4073, 0.3027], ["O", "4a", 0, 0.4924, 0.752]], "relaxed_in": "r²SCAN", "starting_structure": "a measured one from the Crystallography Open Database"}, "ground_state": {"method": "r²SCAN", "program": "dft", "energy_above_hull_meV_per_atom": 0, "magnetic_order": "none"}, "notes_on_the_results": {"notes": ["The bands have a gap of 3.21 eV, against a gap of 3.21 eV without spin–orbit coupling.", "The sums count the calculated bands' states within 1.2 eV of the band edges, with BoltzTraP2's limit on the Fermi function's argument (fd._FD_XMAX) set to 60. For the second set, our script finds the mean squared velocity at each energy in bins of 0.005 meV, on up to eight randomly shifted k-meshes.", "BoltzTraP2 interpolated the bands from 481 k-points that symmetry leaves distinct, and misses further points near the edges by about 1 meV. The crystal's lattice planes lie up to 13.4 Å apart, so each k-point near a band edge was put on a line of 16 across the zone, at right angles to those planes. As a check, the sums were repeated with lines of half as many, and with a Fourier series that is smoother from one line to the next, each time with other random shifts. That changes the given tables of Seebeck coefficients and conductivities by 5% or less, with a coefficient's size taken as at least 86 μV/K and at most 500. Any that it changes by over 5%, or doesn't give, is null, as is an axis's coefficient wherever its conductivity is. So is any mass or power factor that rests on one, or itself changes by over 10%, or whose best doping isn't settled.", "The values without an axis are for grains of all orientations side by side. It can conduct under 5% as well along b as it does at best, so the coefficient there is of little use.", "The highest power factor is sought among the dopings of 10¹⁷ to 10²¹ per cm³ that give the coefficient the carriers' own sign, and leave the Fermi level within 0.5 eV of the gap. At 600 and 900 K it is still rising at one of those limits."]}, "run_times": {"this_property": ["r²SCAN+SOC single point with band energies, 4 runs (22 atoms, 40 k-points): from 2.0 min (bands at 43 k-points) to 9.7 min (bands at 191 k-points) on 16 vCPUs, summing to 25 min.", "BoltzTraP2, band interpolation and Boltzmann transport, 3 runs (22 atoms, 40 bands): from 66 s (269 irreducible k-points) to 91 s (481 irreducible k-points) on 4 vCPUs (AMD EPYC), summing to 4.0 min.", "Together these used 6.8 vCPU-hours."]}}